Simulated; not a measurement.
{"material": "amorphous Ta₅₈Ge₂₅Zn₉Al₈ oxide", "nominal_atomic_percent": {"Al": 2.53, "Ge": 7.91, "O": 68.35, "Ta": 18.35, "Zn": 2.85}, "how_its_cells_were_made": "The learned potential PET-MAD-S 1.6 cooled 6 melts of about 101 atoms (starting temperature 4000 to 4300 K) at 87 to 95 K/ps, with its pressure corrected to DFT's, to 45% of their starting temperature, and then to 300 K in a few ps. VASP, in r²SCAN+rVV10 without spin, then relaxed each glass's atoms and volume at 0 K. Springs kept the hot anions from pairing. So fast a quench leaves more disorder than a real glass has, and the composition may really crystallise or unmix.", "cells": 6, "density": {"method": "The volume that VASP's r²SCAN+rVV10 gave after the learned potential's quench.", "known_error": "It was 4% from the measured density (root mean square) in 45 oxide glasses and dense films.", "g_per_cm3": 6.42}, "thermal_conductivity": {"method": "Calculated by the harmonic theory of Allen and Feldman, in r²SCAN+rVV10 without spin, by our plane-wave PAW DFT code. That relaxed each cell's atoms again at its volume, to 0.003 eV/Å, and found its force constants by perturbation theory, at 500 eV and Γ. They were interpolated to 4×4×4 wavevectors, with the long-ranged forces of the Born charges. A mode's diffusivity sums its couplings to the others by the heat flux, and we gave that sum's delta function a Gaussian's standard deviation of 1.1 meV, which is four spacings of the lower half of the modes. The modes have Bose–Einstein statistics, and the structure is frozen at every temperature. Anharmonicity, the long free paths of sound waves, any electrons' heat and a film's interfaces are left out.", "known_error": "It usually reads low, and it failed its check on films. For about 55 bulk oxide glasses at room temperature, it gave a median 0.8 of the measured value, and 0.65 to 1.1 for eight in ten. About a quarter of those were measured as diffusivities, which we multiplied by our own heat capacities. For 19 oxide and nitride films the median was 0.8 too, but that range was 0.5 to 1.6, and it predicted the changes between one laboratory's films no better than assuming none. In–Zn and In–Ga–Zn oxides read 0.45 to 0.75, and no oxide of Hf or Zr could be checked. Other temperatures are nearly unchecked, and the cold values can be much lower still, as Si₃N₄'s was at 100 K.", "numerical_tests": "In tests on three to fourteen oxide cells each, other k-points, a higher cutoff or HSE06 moved the value at 300 K by under 2%. Twice the atoms moved Al₂O₃'s by 2%, and SiO₂'s by −1 ± 8%. VASP's force constants, with our own sum, agreed within 3% in two cells.", "cautions": ["Some of these results are doubtful; see the notes after them."], "at_300_k_w_per_m_k": 0.652, "its_standard_error_over_the_cells": 0.01, "by_cell_at_300_k_w_per_m_k": {"1": 0.597, "2": 0.668, "3": 0.626, "4": 0.661, "5": 0.683, "6": 0.679}, "thermal_diffusivity_at_300_k_mm2_per_s": 0.295, "by_temperature_w_per_m_k": {"100 K": 0.354, "150 K": 0.469, "200 K": 0.549, "250 K": 0.608, "300 K": 0.652, "400 K": 0.711, "500 K": 0.747, "600 K": 0.769}, "notes_on_the_results": {"cautions": ["In cells 3 and 4, some interpolated modes away from Γ are imaginary, and are left out."]}}, "minimum_thermal_conductivity": {"method": "Cahill and Pohl's formula, for comparison, with the speeds of sound from Voigt's averages of VASP's r²SCAN+rVV10 elastic constants. For those a learned potential proposed how the ions follow a strain.", "known_error": "For about 75 oxides and nitrides, the value at 300 K was a median 1.0 times the measured one, and 0.7 to 1.6 for eight in ten. Such cells' Young's moduli average about a fifth under the measured ones, so the speeds are probably a tenth low.", "longitudinal_and_transverse_speeds_km_per_s": [4.07, 2.28], "at_300_k_w_per_m_k": 0.78, "at_high_temperature_w_per_m_k": 0.84}, "thermodynamics": {"method": "Our harmonic sums over the same r²SCAN+rVV10 modes of our DFT code, at constant volume.", "known_error": "They weren't checked against measurements. They leave out anharmonicity, expansion, the glass transition and the configurational entropy.", "heat_capacity_j_per_g_k": {"100 K": 0.148, "150 K": 0.217, "200 K": 0.271, "250 K": 0.312, "300 K": 0.344, "400 K": 0.388, "500 K": 0.414, "600 K": 0.43}, "vibrational_entropy_at_300_k_j_per_k_and_mole_of_atoms": 19.8, "zero_point_energy_mev_per_atom": 74.3}, "vibrations": {"method": "Our sums over the same harmonic r²SCAN+rVV10 modes and Allen–Feldman diffusivities of our DFT code, with the cells pooled. A participation ratio is 1 where all atoms share a mode's energy equally.", "known_error": "They weren't checked against measurements. In four cells of various glasses, VASP's wavenumbers agreed within about 5 cm⁻¹ (root mean square). So small a cell describes the lowest band poorly, and overstates a localised mode's participation ratio.", "columns": ["per cent of the modes", "their mean diffusivity in mm²/s", "per cent of the conductivity at 300 K", "their mean participation ratio at Γ", "per cent of the infrared intensity at Γ, by the Born charges of every cell"], "by_wavenumber_per_cm": {"0 to 100": [10.8, 0.505, 25.2, 0.25, 0.6], "100 to 200": [17.1, 0.334, 25.5, 0.37, 3.6], "200 to 300": [16.3, 0.294, 19.9, 0.39, 10.7], "300 to 400": [12.9, 0.243, 11.7, 0.35, 11.1], "400 to 500": [11.4, 0.169, 6.2, 0.24, 11.0], "500 to 600": [7.9, 0.147, 3.2, 0.17, 13.5], "600 to 700": [6.5, 0.194, 2.7, 0.15, 21.8], "700 to 800": [6.7, 0.231, 2.7, 0.16, 15.8], "800 to 900": [4.9, 0.264, 1.8, 0.18, 6.8], "900 to 1000": [4.7, 0.182, 0.9, 0.13, 4.4], "1000 to 1100": [0.9, 0.078, 0.1, 0.07, 0.7]}}, "dielectric_response": {"method": "Perturbation theory in r²SCAN+rVV10 by our DFT code, on a shifted 2×2×2 mesh, with the ions' part from the harmonic modes at Γ. One soft mode can dominate that part in a cell, so these are medians over every cell.", "known_error": "These weren't themselves checked against measurements. In 356 oxide cells both constants were a median 2% above those of a method in VASP, whose static constant erred by about 25% against measured oxides. That one was 1.6 to 1.8 times too high for five of nine films with much La or Zr, and only 0.4 to 0.6 of the four highest measured constants, those of Nb₂O₅, SrTa₂O₆, LaLuO₃ and a bismuth borate.", "electronic_dielectric_constant": 3.81, "static_dielectric_constant": 14.4, "mean_born_charges_e": {"Al": 3.21, "Ge": 3.76, "O": -2.2, "Ta": 5.8, "Zn": 2.38}}, "run_times": ["r²SCAN+rVV10 relaxation, perturbation theory with a field and Allen–Feldman sums in our DFT code, 6 runs (98 to 104 atoms): 527 to 704 s each on 16 vCPUs (AMD EPYC)."]}